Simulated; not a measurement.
{"material": "PbTiO₃/KTa₀.₅Nb₀.₅O₃ on KTa₀.₅Nb₀.₅O₃(001)", "family": "junctions of perovskite oxides", "design": {"substrate": "KTa0.5Nb0.5O3", "face": "001", "first": "PbTiO3", "second": "KTa0.5Nb0.5O3"}, "junction": "PbTiO₃/KTa₀.₅Nb₀.₅O₃ on KTa₀.₅Nb₀.₅O₃(001)", "structure": "perovskite", "substrate": "KTa₀.₅Nb₀.₅O₃", "face": "(001)", "method": {"program": "dft", "version": "0.2.0 for most permittivities and relaxations of superlattices", "settings": "PAW at 520 eV. Each layer is relaxed in r²SCAN as a strained bulk crystal. Its band edges are those of a dielectric-dependent hybrid, which is PBE0 with its share of exact exchange set once to the inverse of the layer's electronic permittivity in r²SCAN. r²SCAN adds the shifts from a finer k-mesh and from spin–orbit coupling. The potentials at the atoms of an r²SCAN superlattice line up the two layers, whose middles are held while the interfaces relax, and the barriers are the mean of its two interfaces'."}, "check_against_measurements": {"summary": "The barrier for holes was compared with five measured junctions (Schafranek et al., 2011; Treske et al., 2015; Baniecki et al., 2017; Kim et al., 2019; Hoffmann et al., 2026), which are too few for a verdict. Two of the five are photoemission values that their authors think 0.3 and 0.4 eV too small, and two more junctions were left out since laboratories disagree. Its mean error was 0.58 eV in a value, more than the measured values' mean size of 0.34 eV, and 0.43 eV in a change between two junctions, which beats predicting no change (0.73 eV) only through one of the five. Two barriers calculated as 1.1 eV were measured as 0.16 and 0.30 eV, and one calculated as −0.54 eV as 0.15 eV. HSE06, which hadn't been chosen beforehand, did better on the same five, with 0.37 eV in a value and 0.16 eV in a change. The barrier for electrons did worse than predicting no change, with a mean error of 1.2 eV on six junctions, whose values were derived from valence offsets and gaps, or from tunnelling fits that their authors call underestimates (Kim et al., 2017 and 2019; Cho et al., 2021). Alloys and the gaps are unchecked.", "properties": {"barrier for holes": {"bar": "missed, with too few cases, an error in a change of 0.43 eV, against a bar of 0.35 and 0.73 for predicting no change, and an error in a value of 0.58 eV, against a bar of 0.17", "least_change_taken_as_resolved": "0.75 eV"}}, "failed": {"barrier for electrons": "an error in a change of 0.83 eV, against a bar of 0.13 and 0.27 for predicting no change"}}, "warnings": "An alloy is one small ordered cell, the interfaces are undoped, and the atoms don't vibrate. Whether a layer could be grown, or would relax its strain, separate or take another structure, is untested. Each bulk layer keeps a centre of inversion, so a ferroelectric is calculated unpolarised. The superlattice's free planes can polarise. In five junctions with a titanate, barring their moves in the plane changed the r²SCAN line-up by up to 0.05 eV. Relaxed in the DFT code's r²SCAN, eleven alloys' lattice constants lay from 0.1% below to 0.8% above the interpolated ones, so an alloy's strains can be out by that much. Two B cations in equal amounts are in rock-salt order, whose gap may be far from a random alloy's. The layers share an AO plane at one interface and a BO₂ plane at the other, and the barriers are the mean of the two. Those planes leave no charge even where the cations' valences differ, so any electron gas is left out.", "definitions": "The barrier for electrons is the second layer's conduction edge less the first's, and that for holes is the first's valence edge less the second's. Of the four methods, the last is the result, and the only one that the check against measurements speaks of. The substrate only sets the lattice in the plane. Strain is positive under tension, against a lattice that in an alloy is interpolated linearly between calculated ones.", "barriers_from_the_first_layer_into_the_second_eV": {"r²SCAN": {"electrons": -0.187, "holes": 0.67}, "HSE06": {"electrons": -0.393, "holes": 0.975}, "dielectric-dependent hybrid": {"electrons": -0.156, "holes": 1.137}, "that hybrid with spin–orbit coupling": {"electrons": -0.202, "holes": 1.127}}, "calculated_alignment": "staggered (type II)", "layers": [{"material": "PbTiO₃", "is_an_ordered_model_of_an_alloy": false, "strains_along_the_cell_vectors_in_the_plane_percent": [1.49, 1.49], "principal_strains_in_the_plane_percent": [1.49, 1.49], "strain_along_the_growth_percent": -1.26, "mean_bonds_A": {"Ti–O": 1.983}, "mean_B_O_B_angles_degrees": {"in the plane": 173.5, "across the plane": 171.3}, "electronic_permittivity_r2scan": 7.62, "share_of_exact_exchange": 0.131, "orbitals_of_the_edges_r2scan": {"valence": {"O 2p": 0.74, "Pb 6s": 0.259}, "conduction": {"Ti 3d": 0.997}}, "gap_eV": {"r²SCAN": 1.76, "HSE06": 2.578, "dielectric-dependent hybrid": 2.392, "that hybrid with spin–orbit coupling": 2.364}, "structure_before_relaxing_A": {"symbols": ["O", "O", "O", "O", "O", "O", "O", "O", "O", "O", "O", "O", "Ti", "Ti", "Ti", "Ti", "Pb", "Pb", "Pb", "Pb"], "cell": [[5.647, 0.0, 0.0], [0.0, 5.647, 0.0], [0.0, 0.0, 7.799399]], "positions": [[1.270575, 1.552925, -0.194977], [4.094075, 1.270575, 0.194977], [1.552925, 4.376425, -0.194977], [4.376425, 4.094075, 0.194977], [0.282361, 0.0, 1.94985], [2.541139, 2.8235, 1.94985], [1.270575, 1.552925, 4.094677], [4.094075, 1.270575, 3.704722], [1.552925, 4.376425, 4.094677], [4.376425, 4.094075, 3.704722], [-0.282361, 0.0, 5.849549], [3.105861, 2.8235, 5.849549], [0.0, 0.0, 0.0], [2.8235, 2.8235, 0.0], [0.0, 0.0, 3.8997], [2.8235, 2.8235, 3.8997], [2.8235, 0.0, 1.94985], [0.0, 2.8235, 1.94985], [2.8235, 0.0, 5.849549], [0.0, 2.8235, 5.849549]]}, "structure_after_relaxing_A": {"symbols": ["O", "O", "O", "O", "O", "O", "O", "O", "O", "O", "O", "O", "Ti", "Ti", "Ti", "Ti", "Pb", "Pb", "Pb", "Pb"], "cell": [[5.647, 0.0, 0.0], [0.0, 5.647, 0.0], [0.0, 0.0, 7.769938]], "positions": [[1.411423, 1.412035, 7.656366], [4.234923, 1.411465, 0.113572], [1.412077, 4.235535, 7.656366], [4.235577, 4.234965, 0.113572], [0.148322, -0.000231, 1.942484], [2.675178, 2.823269, 1.942484], [1.411423, 1.412035, 3.99854], [4.234923, 1.411465, 3.771397], [1.412077, 4.235535, 3.99854], [4.235577, 4.234965, 3.771397], [5.498678, 0.000231, 5.827453], [2.971822, 2.823731, 5.827453], [0.0, 0.0, -0.0], [2.8235, 2.8235, -0.0], [0.0, 0.0, 3.884969], [2.8235, 2.8235, 3.884969], [2.843956, 0.00058, 1.942484], [-0.020456, 2.82408, 1.942484], [2.803044, -0.00058, 5.827453], [0.020456, 2.82292, 5.827453]]}}, {"material": "KTa₀.₅Nb₀.₅O₃", "is_an_ordered_model_of_an_alloy": true, "strains_along_the_cell_vectors_in_the_plane_percent": [0.0, 0.0], "principal_strains_in_the_plane_percent": [0.0, 0.0], "strain_along_the_growth_percent": 0.01, "mean_bonds_A": {"Ta–O": 1.995, "Nb–O": 1.998}, "mean_B_O_B_angles_degrees": {"in the plane": 180.0, "across the plane": 180.0}, "electronic_permittivity_r2scan": 5.31, "share_of_exact_exchange": 0.188, "orbitals_of_the_edges_r2scan": {"valence": {"O 2p": 1.0}, "conduction": {"Ta 5d": 0.425, "Nb 4d": 0.57}}, "gap_eV": {"r²SCAN": 2.243, "HSE06": 3.16, "dielectric-dependent hybrid": 3.372, "that hybrid with spin–orbit coupling": 3.288}, "structure_before_relaxing_A": {"symbols": ["O", "O", "O", "O", "O", "O", "O", "O", "O", "O", "O", "O", "Ta", "Nb", "Nb", "Ta", "K", "K", "K", "K"], "cell": [[5.647, 0.0, 0.0], [0.0, 5.647, 0.0], [0.0, 0.0, 7.986]], "positions": [[1.270575, 1.552925, -0.199652], [4.094075, 1.270575, 0.199652], [1.552925, 4.376425, -0.199652], [4.376425, 4.094075, 0.199652], [0.282348, 0.0, 1.9965], [2.541152, 2.8235, 1.9965], [1.270575, 1.552925, 4.192652], [4.094075, 1.270575, 3.793348], [1.552925, 4.376425, 4.192652], [4.376425, 4.094075, 3.793348], [-0.282348, 0.0, 5.9895], [3.105848, 2.8235, 5.9895], [0.0, 0.0, 0.0], [2.8235, 2.8235, 0.0], [0.0, 0.0, 3.993], [2.8235, 2.8235, 3.993], [2.8235, 0.0, 1.9965], [0.0, 2.8235, 1.9965], [2.8235, 0.0, 5.9895], [0.0, 2.8235, 5.9895]]}, "structure_after_relaxing_A": {"symbols": ["O", "O", "O", "O", "O", "O", "O", "O", "O", "O", "O", "O", "Ta", "Nb", "Nb", "Ta", "K", "K", "K", "K"], "cell": [[5.647, 0.0, 0.0], [0.0, 5.647, 0.0], [-1.2e-05, 0.0, 7.986688]], "positions": [[1.410686, 1.41068, 7.986682], [4.236313, 1.410696, -1e-06], [1.410675, 4.236304, 7.986689], [4.236302, 4.23632, 6e-06], [-4e-06, 1e-05, 1.995124], [2.823498, 2.82351, 1.99822], [1.412807, 1.412804, 3.993343], [4.234192, 1.41282, 3.993338], [1.412796, 4.23418, 3.99335], [4.234181, 4.234196, 3.993345], [5.646992, -1e-05, 5.991564], [2.823489, 2.82349, 5.988467], [-0.0, -0.0, -0.0], [2.8235, 2.8235, 0.0], [-6e-06, -0.0, 3.993344], [2.823494, 2.8235, 3.993344], [2.823507, 3e-06, 1.99668], [-1.3e-05, 2.823503, 1.996664], [2.823481, -3e-06, 5.990008], [1e-06, 2.823497, 5.990024]]}}], "superlattice": {"thicknesses_A": {"KTa₀.₅Nb₀.₅O₃": 22.0, "PbTiO₃": 25.3}, "atoms_held": [1, 3, 6, 8, 11, 14, 17, 20, 23, 26, 29, 31, 34, 36, 39, 42, 45, 48, 51, 53, 56, 59, 63, 66, 70, 73, 76, 79, 82, 85, 89, 92, 95, 98, 102, 105, 108, 111, 115, 118], "structure_before_relaxing_A": {"symbols": ["O", "O", "O", "O", "O", "O", "O", "O", "O", "O", "O", "O", "O", "O", "O", "O", "O", "O", "O", "O", "O", "O", "O", "O", "O", "O", "O", "O", "O", "O", "O", "O", "O", "Ta", "Ta", "Ta", "Nb", "Nb", "Nb", "Nb", "Nb", "Ta", "Ta", "Ta", "K", "K", "K", "K", "K", "K", "K", "K", "K", "K", "K", "O", "O", "O", "O", "O", "O", "O", "O", "O", "O", "O", "O", "O", "O", "O", "O", "O", "O", "O", "O", "O", "O", "O", "O", "O", "O", "O", "O", "O", "O", "O", "O", "O", "O", "O", "O", "O", "O", "O", "Ti", "Ti", "Ti", "Ti", "Ti", "Ti", "Ti", "Ti", "Ti", "Ti", "Ti", "Ti", "Ti", "Pb", "Pb", "Pb", "Pb", "Pb", "Pb", "Pb", "Pb", "Pb", "Pb", "Pb", "Pb", "Pb"], "cell": [[5.647, 0.0, 0.0], [0.0, 5.647, 0.0], [-3.3e-05, 0.0, 47.21569]], "positions": [[1.410665, 1.41068, 47.215685], [1.410686, 1.41068, 7.986682], [1.410674, 1.41068, 15.97337], [4.236301, 1.410696, 7.986687], [4.236289, 1.410696, 15.973375], [1.410687, 4.236304, 1e-06], [1.410675, 4.236304, 7.986689], [1.410663, 4.236304, 15.973377], [4.23629, 4.23632, 7.986694], [4.236278, 4.23632, 15.973382], [5.646996, 1e-05, 1.995124], [5.646984, 1e-05, 9.981812], [5.646972, 1e-05, 17.9685], [2.823498, 2.82351, 1.99822], [2.823486, 2.82351, 9.984908], [2.823474, 2.82351, 17.971596], [1.412807, 1.412804, 3.993343], [1.412795, 1.412804, 11.980031], [1.412783, 1.412804, 19.966719], [4.234192, 1.41282, 3.993338], [4.23418, 1.41282, 11.980026], [4.234168, 1.41282, 19.966714], [1.412796, 4.23418, 3.99335], [1.412784, 4.23418, 11.980038], [1.412772, 4.23418, 19.966726], [4.234181, 4.234196, 3.993345], [4.234169, 4.234196, 11.980033], [4.234157, 4.234196, 19.966721], [5.646992, 5.64699, 5.991564], [5.64698, 5.64699, 13.978252], [2.823489, 2.82349, 5.988467], [2.823477, 2.82349, 13.975155], [2.823465, 2.82349, 21.961843], [0.0, -0.0, 0.0], [5.646988, -0.0, 7.986688], [5.646976, -0.0, 15.973376], [2.823488, 2.8235, 7.986688], [2.823476, 2.8235, 15.973376], [5.646994, -0.0, 3.993344], [5.646982, -0.0, 11.980032], [5.64697, -0.0, 19.96672], [2.823494, 2.8235, 3.993344], [2.823482, 2.8235, 11.980032], [2.82347, 2.8235, 19.96672], [2.823507, 3e-06, 1.99668], [2.823495, 3e-06, 9.983368], [2.823483, 3e-06, 17.970056], [5.646987, 2.823503, 1.996664], [5.646975, 2.823503, 9.983352], [5.646963, 2.823503, 17.97004], [2.823481, 5.646997, 5.990008], [2.823469, 5.646997, 13.976696], [1e-06, 2.823497, 5.990024], [5.646989, 2.823497, 13.976712], [5.646977, 2.823497, 21.9634], [1.41139, 1.412035, 23.792305], [1.41139, 1.412035, 31.562243], [1.41139, 1.412035, 39.332181], [4.23489, 1.411465, 24.019449], [4.23489, 1.411465, 31.789387], [4.23489, 1.411465, 39.559325], [4.234923, 1.411465, 0.113572], [1.412044, 4.235535, 23.792305], [1.412044, 4.235535, 31.562243], [1.412044, 4.235535, 39.332181], [4.235544, 4.234965, 24.019449], [4.235544, 4.234965, 31.789387], [4.235544, 4.234965, 39.559325], [4.235577, 4.234965, 0.113572], [0.148289, 5.646769, 25.848361], [0.148289, 5.646769, 33.618299], [0.148289, 5.646769, 41.388237], [2.675145, 2.823269, 25.848361], [2.675145, 2.823269, 33.618299], [2.675145, 2.823269, 41.388237], [1.41139, 1.412035, 27.904417], [1.41139, 1.412035, 35.674355], [1.41139, 1.412035, 43.444293], [4.23489, 1.411465, 27.677274], [4.23489, 1.411465, 35.447212], [4.23489, 1.411465, 43.21715], [1.412044, 4.235535, 27.904417], [1.412044, 4.235535, 35.674355], [1.412044, 4.235535, 43.444293], [4.235544, 4.234965, 27.677274], [4.235544, 4.234965, 35.447212], [4.235544, 4.234965, 43.21715], [5.498645, 0.000231, 21.963392], [5.498645, 0.000231, 29.73333], [5.498645, 0.000231, 37.503268], [5.498645, 0.000231, 45.273206], [2.971789, 2.823731, 29.73333], [2.971789, 2.823731, 37.503268], [2.971789, 2.823731, 45.273206], [5.646967, 0.0, 23.905877], [5.646967, 0.0, 31.675815], [5.646967, 0.0, 39.445753], [2.823467, 2.8235, 23.905877], [2.823467, 2.8235, 31.675815], [2.823467, 2.8235, 39.445753], [2.8235, 2.8235, 0.0], [5.646967, 0.0, 27.790846], [5.646967, 0.0, 35.560784], [5.646967, 0.0, 43.330722], [2.823467, 2.8235, 27.790846], [2.823467, 2.8235, 35.560784], [2.823467, 2.8235, 43.330722], [2.843923, 0.00058, 25.848361], [2.843923, 0.00058, 33.618299], [2.843923, 0.00058, 41.388237], [5.626511, 2.82408, 25.848361], [5.626511, 2.82408, 33.618299], [5.626511, 2.82408, 41.388237], [2.803011, 5.64642, 21.963392], [2.803011, 5.64642, 29.73333], [2.803011, 5.64642, 37.503268], [2.803011, 5.64642, 45.273206], [0.020423, 2.82292, 29.73333], [0.020423, 2.82292, 37.503268], [0.020423, 2.82292, 45.273206]]}, "structure_after_relaxing_A": {"symbols": ["O", "O", "O", "O", "O", "O", "O", "O", "O", "O", "O", "O", "O", "O", "O", "O", "O", "O", "O", "O", "O", "O", "O", "O", "O", "O", "O", "O", "O", "O", "O", "O", "O", "Ta", "Ta", "Ta", "Nb", "Nb", "Nb", "Nb", "Nb", "Ta", "Ta", "Ta", "K", "K", "K", "K", "K", "K", "K", "K", "K", "K", "K", "O", "O", "O", "O", "O", "O", "O", "O", "O", "O", "O", "O", "O", "O", "O", "O", "O", "O", "O", "O", "O", "O", "O", "O", "O", "O", "O", "O", "O", "O", "O", "O", "O", "O", "O", "O", "O", "O", "O", "Ti", "Ti", "Ti", "Ti", "Ti", "Ti", "Ti", "Ti", "Ti", "Ti", "Ti", "Ti", "Ti", "Pb", "Pb", "Pb", "Pb", "Pb", "Pb", "Pb", "Pb", "Pb", "Pb", "Pb", "Pb", "Pb"], "cell": [[5.647, 0.0, 0.0], [0.0, 5.647, 0.0], [-3.3e-05, 0.0, 47.21569]], "positions": [[1.467555, 1.409396, -0.002204], [1.410686, 1.41068, 7.986682], [1.435913, 1.40977, 15.966616], [4.236301, 1.410696, 7.986687], [4.262347, 1.41061, 15.969045], [1.468342, 4.239924, 47.212485], [1.410675, 4.236304, 7.986689], [1.437469, 4.235617, 15.965511], [4.23629, 4.23632, 7.986694], [4.261556, 4.234086, 15.970161], [0.01695, 5.647643, 2.021506], [5.646984, 1e-05, 9.981812], [0.026085, 5.641536, 17.955591], [2.806963, 2.82354, 2.015711], [2.823486, 2.82351, 9.984908], [2.837842, 2.817727, 17.959665], [1.385152, 1.412354, 4.014377], [1.412795, 1.412804, 11.980031], [1.456027, 1.388984, 19.958348], [4.211256, 1.409296, 4.003091], [4.23418, 1.41282, 11.980026], [4.261207, 1.405717, 19.934068], [1.385182, 4.23502, 4.014075], [1.412784, 4.23418, 11.980038], [1.438769, 4.22759, 19.955518], [4.211323, 4.238263, 4.002984], [4.234169, 4.234196, 11.980033], [4.255239, 4.222821, 19.9472], [5.638381, 5.647053, 6.001148], [5.64698, 5.64699, 13.978252], [2.815046, 2.82371, 5.996535], [2.823477, 2.82349, 13.975155], [2.848418, 2.73024, 21.922403], [5.553799, 5.646377, 0.079798], [5.646988, 0.0, 7.986688], [5.56411, 5.645242, 15.969121], [2.823488, 2.8235, 7.986688], [2.737806, 2.821988, 15.96621], [0.081963, -0.000426, 4.031969], [5.646982, 0.0, 11.980032], [5.554688, 5.665814, 19.954857], [2.900924, 2.82306, 3.98359], [2.823482, 2.8235, 11.980032], [2.750231, 2.857281, 19.950754], [2.821454, 5.646726, 2.009037], [2.823495, 3e-06, 9.983368], [2.782578, 5.652674, 17.951809], [5.636442, 2.823485, 2.012399], [5.646975, 2.823503, 9.983352], [5.613143, 2.824271, 17.952359], [2.844261, -1e-05, 6.002324], [2.823469, 5.646997, 13.976696], [0.014768, 2.823336, 6.002885], [5.646989, 2.823497, 13.976712], [5.619283, 2.863302, 21.981362], [1.44471, 1.307771, 23.8748], [1.41139, 1.412035, 31.562243], [1.488679, 1.407061, 39.368653], [4.231998, 1.326721, 23.912392], [4.23489, 1.411465, 31.789387], [4.311451, 1.417606, 39.507831], [4.286711, 1.421587, 0.00336], [1.451243, 4.1903, 23.878006], [1.412044, 4.235535, 31.562243], [1.489039, 4.240309, 39.369055], [4.243903, 4.18739, 23.938578], [4.235544, 4.234965, 31.789387], [4.310445, 4.230646, 39.508267], [4.286967, 4.226131, 0.004313], [0.081842, 5.539433, 25.841398], [0.148289, 5.646769, 33.618299], [0.15937, 0.000115, 41.395778], [2.785091, 2.710036, 25.838011], [2.675145, 2.823269, 33.618299], [2.905767, 2.823869, 41.392433], [1.428004, 1.323994, 27.853185], [1.41139, 1.412035, 35.674355], [1.504509, 1.391722, 43.354427], [4.23616, 1.343857, 27.740617], [4.23489, 1.411465, 35.447212], [4.326692, 1.420119, 43.324264], [1.416415, 4.150511, 27.85364], [1.412044, 4.235535, 35.674355], [1.505605, 4.256425, 43.354597], [4.263919, 4.153981, 27.725728], [4.235544, 4.234965, 35.447212], [4.326852, 4.228074, 43.323079], [0.048845, 5.640696, 21.914569], [5.541083, 5.559152, 29.731932], [5.498645, 0.000231, 37.503268], [0.111494, 0.000798, 45.279347], [2.944528, 2.742708, 29.731284], [2.971789, 2.823731, 37.503268], [2.94383, 2.825918, 45.289008], [5.598124, 0.131064, 23.899765], [5.646967, 0.0, 31.675815], [5.501319, 5.646925, 39.440991], [2.816023, 2.999588, 23.898079], [2.823467, 2.8235, 31.675815], [2.70324, 2.822969, 39.441505], [2.683046, 2.822141, 0.090035], [-0.032461, 0.158104, 27.793711], [5.646967, 0.0, 35.560784], [5.503385, 5.646979, 43.317132], [2.830917, 2.980256, 27.789078], [2.823467, 2.8235, 35.560784], [2.65798, 2.822048, 43.363902], [2.733326, 0.273881, 25.844587], [2.843923, 0.00058, 33.618299], [2.56693, 5.644007, 41.395579], [-0.031169, 3.100932, 25.825581], [5.626511, 2.82408, 33.618299], [5.359319, 2.823547, 41.391045], [2.679477, 0.18365, 22.105405], [2.78216, 0.199518, 29.740266], [2.803011, 5.64642, 37.503268], [2.590946, 5.641305, 45.269446], [0.005208, 3.021358, 29.731832], [0.020423, 2.82292, 37.503268], [5.362173, 2.821754, 45.28366]]}}, "run_times": ["r²SCAN relaxation of a strained layer in the DFT code, 4 runs (20 atoms): 31 to 45 s each on 16 vCPUs (AMD EPYC).", "r²SCAN bands and permittivity of a strained layer in the DFT code, 2 runs (20 atoms): 55 to 73 s each on 16 vCPUs (AMD EPYC).", "r²SCAN, HSE06, dielectric-dependent hybrid and spin–orbit levels of a strained layer in the DFT code, 2 runs (20 atoms): 58 to 113 s each on 16 vCPUs (AMD EPYC).", "r²SCAN relaxation of the superlattice (120 atoms): 384 s on 16 vCPUs (AMD EPYC).", "r²SCAN relaxation of the superlattice (120 atoms): 385 s on 16 vCPUs (AMD EPYC)."]}